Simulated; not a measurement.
{"formula": "Mg2PdSn2", "space_group": "I4_1/amd", "property": "Bader charges", "method": {"name": "r²SCAN, with Bader's analysis of the density", "program": "our DFT code", "known_error": "In our tests on over 100 crystals, our DFT code's and VASP's mean charges of an element differed by 0.01 e in the median, and by about 0.3 e at most, in perchlorates, where our DFT code's match a calculation with all the electrons."}, "notes": ["A Bader charge is not an oxidation state: in a salt it's usually smaller, and in an alloy it also counts how the atoms share the space.", "Our own script averages the atoms' charges, and gives any maximum of the density on a bond between two like atoms of a non-metal or metalloid to those atoms.", "Electrons between the atoms, as in an electride, count as an atom's unless the density has a maximum there.", "The values leave out spin–orbit coupling.", "The remaining notes are on the crystal's structure and ground state.", "r²SCAN puts grey tin, the reference for Sn, about 0.1 eV per atom too far below white tin, the metal (against the real difference in Mehl et al., arXiv:2010.07168). So a metal's formation energy can be about 0.1 eV too high for each Sn atom, as our fit to measured intermetallics also finds, with a wide scatter. That changes its energy above the hull only where elemental Sn is a competing phase."], "caution": "The crystal's structure or ground state is in some doubt; see the notes after the results.", "structure": {"origin_choice": 2, "cell": {"a": 4.672, "c": 19.658}, "sites": [["Mg", "8e", 0, 0.25, 0.0527], ["Pd", "4a", 0, 0.75, 0.125], ["Sn", "8e", 0, 0.25, 0.2009]], "relaxed_in": "r²SCAN", "starting_structure": "a guess, made by putting other elements into another crystal's structure, and relaxing or resizing it with learned potentials"}, "values": {"mean_charges_e": {"Mg": 1.57, "Pd": -1.69, "Sn": -0.73}, "mean_basin_volumes_Å3": {"Mg": 6.8, "Pd": 28.9, "Sn": 32.3}}, "ground_state": {"method": "r²SCAN", "program": "our DFT code", "energy_above_hull_meV_per_atom": 19, "magnetic_order": "none"}, "notes_on_the_results": {"notes": ["The remaining notes are on the crystal's structure and ground state.", "Learned potentials relaxed some other structures of this formula and put them higher, and DFT didn't calculate them, so one may still be lower."]}, "run_times": {"this_property": ["Our DFT code, r²SCAN single point with Bader charges (10 atoms, 512 k-points): 32 s on 4 vCPUs (AMD EPYC)."]}}